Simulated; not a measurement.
{"formula": "Ba2V2O7", "space_group": "P-1", "property": "Raman spectrum", "method": {"name": "harmonic modes at Γ, from force constants, Born charges and Raman tensors by perturbation theory in r²SCAN, with Placzek's formula for a powder's areas at 532 nm and 300 K, off resonance", "program": "The DFT code, with our own scripts for the modes, their symmetries and their areas", "known_error": "In our tests on 40 insulators, half of 110 measured Raman lines were met within 1.4%, and nine in ten within 7%; the line of largest area was the one that is measured strongest in 8 of 10 crystals (whose spectra we took from memory), and no efficiency was set against a measured one."}, "notes": ["Strongest means of largest area. Widths aren't calculated, and a narrow line may stand taller.", "Only a few kinds of bond are examined in naming a mode's motion, so it may also stretch others.", "The remaining notes are on the crystal's structure and ground state.", "A crystal with this formula and space group has been made, but this one began from another, predicted structure, and needn't have the same arrangement of atoms.", "In our tests on thirteen oxides of pentavalent V, the gap in r²SCAN was from 13% narrower than the measured one to 30% wider, and more often wider."], "caution": "The crystal's structure or ground state is in some doubt; see the notes after the results.", "structure": {"cell": {"a": 7.105, "b": 7.378, "c": 7.632, "alpha": 89.06, "beta": 63.13, "gamma": 84.05}, "sites": [["Ba", "2i", 0.1986, 0.4334, 0.2257], ["Ba", "2i", 0.2591, 0.8558, 0.8059], ["V", "2i", 0.2126, 0.947, 0.3433], ["V", "2i", 0.3324, 0.339, 0.7347], ["O", "2i", 0.0357, 0.8978, 0.6071], ["O", "2i", 0.1516, 0.2315, 0.9286], ["O", "2i", 0.2174, 0.4335, 0.5983], ["O", "2i", 0.2221, 0.7986, 0.1799], ["O", "2i", 0.3699, 0.1104, 0.2334], ["O", "2i", 0.3984, 0.5082, 0.8406], ["O", "2i", 0.4453, 0.8187, 0.4017]], "relaxed_in": "r²SCAN", "starting_structure": "a guess, made by putting other elements into another crystal's structure, and relaxing or resizing it with learned potentials"}, "values": {"lines_allowed_by_symmetry": 33, "strongest_line_cm-1": 942, "strongest_line_percent_of_area": 15, "strongest_line_efficiency_1e-9_per_cm_per_sr": 180, "total_efficiency_1e-9_per_cm_per_sr": 1200, "lines": [{"frequency_cm-1": 44, "symmetry": "Ag", "area_percent_of_strongest": null, "kinetic_energy_and_motion": "Ba 76%, O 20%"}, {"frequency_cm-1": 53, "symmetry": "Ag", "area_percent_of_strongest": 10, "kinetic_energy_and_motion": "Ba 74%, O 17%"}, {"frequency_cm-1": 73, "symmetry": "Ag", "area_percent_of_strongest": 13, "kinetic_energy_and_motion": "Ba 85%"}, {"frequency_cm-1": 81, "symmetry": "Ag", "area_percent_of_strongest": 17, "kinetic_energy_and_motion": "Ba 55%, O 30%"}, {"frequency_cm-1": 91, "symmetry": "Ag", "area_percent_of_strongest": 5, "kinetic_energy_and_motion": "Ba 79%"}, {"frequency_cm-1": 96, "symmetry": "Ag", "area_percent_of_strongest": 8, "kinetic_energy_and_motion": "Ba 47%, O 33%, V 21%"}, {"frequency_cm-1": 114, "symmetry": "Ag", "area_percent_of_strongest": 4, "kinetic_energy_and_motion": "O 42%, Ba 37%, V 21%"}, {"frequency_cm-1": 131, "symmetry": "Ag", "area_percent_of_strongest": 3, "kinetic_energy_and_motion": "Ba 47%, O 34%, V 19%"}, {"frequency_cm-1": 134, "symmetry": "Ag", "area_percent_of_strongest": 12, "kinetic_energy_and_motion": "O 68%, V 18%"}, {"frequency_cm-1": 160, "symmetry": "Ag", "area_percent_of_strongest": 8, "kinetic_energy_and_motion": "O 58%, V 25%, Ba 18%"}, {"frequency_cm-1": 164, "symmetry": "Ag", "area_percent_of_strongest": 10, "kinetic_energy_and_motion": "O 58%, V 23%, Ba 20%"}, {"frequency_cm-1": 178, "symmetry": "Ag", "area_percent_of_strongest": 9, "kinetic_energy_and_motion": "O 70%, Ba 21%"}, {"frequency_cm-1": 185, "symmetry": "Ag", "area_percent_of_strongest": 2, "kinetic_energy_and_motion": "O 79%"}, {"frequency_cm-1": 211, "symmetry": "Ag", "area_percent_of_strongest": 19, "kinetic_energy_and_motion": "O 72%, V 23%"}, {"frequency_cm-1": 237, "symmetry": "Ag", "area_percent_of_strongest": 14, "kinetic_energy_and_motion": "O 80%"}, {"frequency_cm-1": 246, "symmetry": "Ag", "area_percent_of_strongest": 10, "kinetic_energy_and_motion": "O 66%, V 32%"}, {"frequency_cm-1": 266, "symmetry": "Ag", "area_percent_of_strongest": 14, "kinetic_energy_and_motion": "O 61%, V 38%"}, {"frequency_cm-1": 310, "symmetry": "Ag", "area_percent_of_strongest": 50, "kinetic_energy_and_motion": "O 65%, V 34%"}, {"frequency_cm-1": 321, "symmetry": "Ag", "area_percent_of_strongest": 48, "kinetic_energy_and_motion": "O 79%, V 20%"}, {"frequency_cm-1": 356, "symmetry": "Ag", "area_percent_of_strongest": 24, "kinetic_energy_and_motion": "O 91%"}, {"frequency_cm-1": 370, "symmetry": "Ag", "area_percent_of_strongest": 44, "kinetic_energy_and_motion": "O 90%"}, {"frequency_cm-1": 389, "symmetry": "Ag", "area_percent_of_strongest": 4, "kinetic_energy_and_motion": "O 84%, V 16%"}, {"frequency_cm-1": 407, "symmetry": "Ag", "area_percent_of_strongest": 29, "kinetic_energy_and_motion": "O 80%, V 19%"}, {"frequency_cm-1": 413, "symmetry": "Ag", "area_percent_of_strongest": 4, "kinetic_energy_and_motion": "O 90%"}, {"frequency_cm-1": 441, "symmetry": "Ag", "area_percent_of_strongest": 11, "kinetic_energy_and_motion": "O 81%, V 18%"}, {"frequency_cm-1": 516, "symmetry": "Ag", "area_percent_of_strongest": 9, "kinetic_energy_and_motion": "O 97%; stretches V–O"}, {"frequency_cm-1": 667, "symmetry": "Ag", "area_percent_of_strongest": 24, "kinetic_energy_and_motion": "O 90%; stretches V–O"}, {"frequency_cm-1": 748, "symmetry": "Ag", "area_percent_of_strongest": 34, "kinetic_energy_and_motion": "O 68%, V 32%; stretches V–O"}, {"frequency_cm-1": 799, "symmetry": "Ag", "area_percent_of_strongest": 8, "kinetic_energy_and_motion": "O 66%, V 34%; stretches V–O"}, {"frequency_cm-1": 830, "symmetry": "Ag", "area_percent_of_strongest": 19, "kinetic_energy_and_motion": "O 68%, V 32%; stretches V–O"}, {"frequency_cm-1": 855, "symmetry": "Ag", "area_percent_of_strongest": 47, "kinetic_energy_and_motion": "O 91%; stretches V–O"}, {"frequency_cm-1": 861, "symmetry": "Ag", "area_percent_of_strongest": 38, "kinetic_energy_and_motion": "O 69%, V 31%; stretches V–O"}, {"frequency_cm-1": 942, "symmetry": "Ag", "area_percent_of_strongest": 100, "kinetic_energy_and_motion": "O 79%, V 21%; stretches V–O"}], "optical_modes_by_where_symmetry_allows_them": {"Raman": "33Ag", "infrared": "30Au"}, "mean_electronic_permittivity": 3.67}, "ground_state": {"method": "r²SCAN", "program": "dft", "energy_above_hull_meV_per_atom": 48, "magnetic_order": "none"}, "notes_on_the_results": {"notes": ["Its lines under 50 cm⁻¹ aren't counted among the strongest, in the shares or in the efficiencies. They lie close to the laser's own line, and their areas go nearly as the inverse square of an unsure frequency. As calculated, and in percent of the strongest line above 50 cm⁻¹, the area is 7 at 44 cm⁻¹.", "In the vibration at 942 cm⁻¹, with the largest move of an atom taken as 0.1 Å, the first-order changes of length include −0.03 to +0.13 Å for V–O (1.65 to 1.89 Å long, and changing most at 1.65) and −0.06 to +0.01 Å for Ba–O (2.55 to 3.03 Å long, and changing most at 2.78).", "For the three strongest lines above 50 cm⁻¹, the sites with at least 15% of the kinetic energy are: O4 (63%) and V1 (20%) in the Ag line at 942 cm⁻¹; V1 (33%) and O2 (18%) in the Ag line at 310 cm⁻¹; O7 (19%), V1 (19%), O4 (18%) and O6 (17%) in the Ag line at 321 cm⁻¹. An element's sites are numbered in the structure's order.", "A separate calculation of its harmonic spectrum, by frozen waves, found no imaginary mode at its own wavevectors.", "The remaining notes are on the crystal's structure and ground state.", "The crystal lies 48 meV per atom above another structure of this formula, one from the Materials Project in space group P-1 too but with its atoms arranged differently."]}, "run_times": {"this_property": ["r²SCAN DFPT Γ-point phonons, permittivity and Born charges with their ground state (22 atoms, 36 k-points, further k-points of its own for the field's response): 59 s on 16 vCPUs (AMD EPYC).", "r²SCAN DFPT Raman tensors and χ⁽²⁾ with their ground state (22 atoms, 18 k-points, 3×3×3 k-mesh for the density and further k-points of its own for the field's response): 2.1 min on 16 vCPUs (Intel Xeon).", "Together these used 49 vCPU-minutes."]}}